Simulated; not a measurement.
{"formula": "MgIrSn2", "space_group": "Cmcm", "property": "relaxed structure and formation energy", "method": {"name": "r²SCAN", "program": "our DFT code", "known_error": "On alloys and other crystals with few anions or none in our tests, it missed measured formation enthalpies by 0.05 eV per atom and volumes by 1.5% on average. Its competing phases and elements may have used any of our builds. Put on one zero, their energies agreed within 0.13 meV per atom in nine of ten, but about one magnetic run in fifty ended in another state."}, "notes": ["A learned potential took the relaxation's first steps, and DFT finished it. No distortion of lower symmetry was looked for, except any that an order of spins or orbitals brings, so the crystal may be unstable against one.", "The values with spin–orbit coupling rest on a further run, with no atom moved. All the others leave it out. In our tests on six compounds, our DFT code and VASP differed by 0.01 eV per atom on average in the coupling's effect on the formation energy.", "The hull is built from a list of measured and predicted phases of these elements, in the same method. Most of those were relaxed by a learned potential and then loosely by DFT, which in a few left the potential's cell as it was.", "In our tests the cohesive energies of 22 transition metals missed by 0.4 eV per atom on average, and a compound carries its elements' errors in proportion.", "The states at the Fermi level are averaged over about 0.1 eV.", "The formation energy is relative to hcp Mg, fcc Ir and grey Sn.", "Our list of phases has no other structure of this formula, so none was compared.", "r²SCAN puts grey tin, the reference for Sn, about 0.1 eV per atom too far below white tin, the metal (against the real difference in Mehl et al., arXiv:2010.07168). So a metal's formation energy can be about 0.1 eV too high for each Sn atom, as our fit to measured intermetallics also finds, with a wide scatter. That changes its energy above the hull only where elemental Sn is a competing phase."], "structure": {"cell": {"a": 4.076, "b": 9.863, "c": 8.118}, "sites": [["Mg", "4c", 0, 0.0687, 0.25], ["Ir", "4c", 0, 0.7833, 0.25], ["Sn", "8f", 0, 0.358, 0.0458]], "relaxed_in": "r²SCAN", "before_relaxation": {"source": "a guess, made by putting other elements into another crystal's structure, and relaxing or resizing it with learned potentials", "space_group": "Cmcm", "cell": {"a": 4.092, "b": 9.77, "c": 8.135}, "sites": [["Mg", "4c", 0, 0.0687, 0.25], ["Ir", "4c", 0, 0.782, 0.25], ["Sn", "8f", 0, 0.3577, 0.048]]}}, "values": {"formation_energy_eV_per_atom": -0.347, "energy_above_hull_meV_per_atom": 0, "cohesive_energy_eV_per_atom": 4.19, "band_gap_eV": 0.0, "states_at_fermi_level_per_eV_per_atom": 0.27, "unenhanced_sommerfeld_coefficient_mJ_per_K2_per_mol_of_atoms": 0.64, "density_g_per_cm3": 9.24, "volume_Å3_per_atom": 20.4, "magnetic_order": "none", "formation_energy_with_spin_orbit_eV_per_atom": -0.336, "band_gap_with_spin_orbit_eV": 0.0, "states_at_fermi_level_with_spin_orbit_per_eV_per_atom": 0.28, "dimensions_of_bonding": 3, "is_polar": false, "nearest_neighbours_Å": {"Ir–Sn": 2.73, "Mg–Ir": 2.82}, "neighbours": {"Mg": "3 Ir (1 at 2.82 and 2 at 2.94 Å) and 10 Sn (4 at 3.23, 2 at 3.30 and 4 at 3.35 Å)", "Ir": "6 Sn (4 at 2.73 and 2 at 2.78 Å) and 3 Mg (1 at 2.82 and 2 at 2.94 Å)", "Sn": "3 Ir (2 at 2.73 and 1 at 2.78 Å), 4 Sn (1 at 2.90, 2 at 3.04 and 1 at 3.32 Å) and 5 Mg (2 at 3.23, 1 at 3.30 and 2 at 3.35 Å)"}, "lowest_mixture_of_other_formulas": [{"formula": "Mg2IrSn", "space_group": "P6_3/mmc", "share_of_atoms": 0.5, "formation_energy_eV_per_atom": -0.452, "structure_is_from": "OQMD"}, {"formula": "IrSn2", "space_group": "Fm-3m", "share_of_atoms": 0.375, "formation_energy_eV_per_atom": -0.298, "structure_is_from": "the Materials Project"}, {"formula": "Sn", "share_of_atoms": 0.125}], "energy_above_that_mixture_meV_per_atom": -9}, "notes_on_the_results": {"notes": ["The relaxed crystal is itself among the listed phases, one built by analogy with a form of CaIrSn₂.", "No moments survive from a start with parallel spins."]}, "run_times": {"relaxation_and_ground_state": ["The learned potential PET-MAD, first guess at the structure, which DFT may not use (8 atoms): 10 s on 4 vCPUs (Intel Xeon).", "Our DFT code, r²SCAN single point, 4 runs (8 atoms): from 6 s (240 k-points, light settings) to 20 s (576 k-points) on 4 vCPUs (Intel Xeon), summing to 50 s.", "Our DFT code, r²SCAN relaxation (8 atoms, 240 k-points, 7 steps): 11 s on 16 vCPUs (Intel Xeon).", "Our DFT code, r²SCAN single point with band energies (8 atoms, 320 k-points, bands at 238 k-points): 6 s on 16 vCPUs (AMD EPYC).", "Our DFT code, r²SCAN single point with density of states (8 atoms, 108 k-points, 864-point k-mesh for the density of states): 27 s on 4 vCPUs (Intel Xeon).", "Our DFT code, r²SCAN+SOC single point with density of states (8 atoms, 108 k-points, 864-point k-mesh for the density of states): 33 s on 16 vCPUs (Intel Xeon).", "Together these used 19 vCPU-minutes."]}}